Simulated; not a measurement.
{"formula": "Ca4IrIn", "space_group": "C2/c", "property": "electric field gradients and quadrupole couplings", "method": {"name": "r²SCAN", "program": "dft", "known_error": "These runs use's own PAW data, which differ from the ground state's."}, "notes": ["The gradients are for atoms at rest. Vzz is the tensor's principal value of largest size. A coupling is the size of eQVzz/h, for the isotope's tabulated quadrupole moment Q (Stone, IAEA, INDC(NDS)-0833, 2021). A site's number counts its element's sites in the structure's order.", "Spin–orbit coupling is left out, which can move the gradients at and beside Ir and In. In our tests it moved some heavy elements' by next to nothing, and Bi's in Bi₂Se₃ by over half."], "caution": "Some of these results are doubtful; see the notes after them.", "values": {"sites": {"Ca1": {"Vzz_1e21_V_per_m2": 2.61, "asymmetry": 0.89, "isotope": "43Ca", "quadrupole_coupling_size_MHz": 2.58, "highest_NQR_line_MHz": 0.505}, "Ca2": {"Vzz_1e21_V_per_m2": -1.49, "asymmetry": 0.86, "isotope": "43Ca", "quadrupole_coupling_size_MHz": 1.47, "highest_NQR_line_MHz": 0.289}, "Ir": {"Vzz_1e21_V_per_m2": -39.9, "asymmetry": 0.07, "Vzz_axis": "along c (towards a neighbouring Ir)", "isotope": "191Ir", "quadrupole_coupling_size_MHz": 787, "highest_NQR_line_MHz": 394}, "In": {"Vzz_1e21_V_per_m2": -7.71, "asymmetry": 0.65, "isotope": "115In", "quadrupole_coupling_size_MHz": 144, "highest_NQR_line_MHz": 23.1}}}, "structure": {"cell": {"a": 9.011, "b": 13.688, "c": 6.109, "beta": 110.07}, "sites": [["Ca", "8f", 0.1113, 0.1658, 0.0579], ["Ca", "8f", 0.216, 0.4286, 0.3597], ["Ir", "4e", 0, 0.0012, 0.25], ["In", "4e", 0, 0.633, 0.25]], "relaxed_in": "r²SCAN", "starting_structure": "a calculated one from the Alexandria database"}, "ground_state": {"method": "r²SCAN", "program": "dft", "energy_above_hull_meV_per_atom": 0, "magnetic_order": "none"}, "notes_on_the_results": {"notes": ["By Löwdin's projections in the DFT code, Ir's d orbitals hold 8.34 electrons, and dxy + dx²−y² − (dxz + dyz)/2 − dz² is +0.12, with z along the axis of Vzz. These counts move charge from anions to cations, so they compare only between sites with like neighbours, and to about 0.03 electron. A positive imbalance makes Vzz more positive, but uneven p orbitals, which aren't counted, often outweigh it.", "The gradient at Ir is less sure than the known error says.", "At Ca1, Ca2 and In, a coarser mesh of k-points may change the gradient by up to a quarter, or by 0.04 × 10²¹ V/m² where it is small.", "Where the asymmetry is near 1, Vzz's sign and axis say little."]}, "run_times": {"this_property": ["r²SCAN single point with electric field gradients (12 atoms, 576 k-points): 2.5 min on 4 vCPUs (Intel Xeon).", "r²SCAN single point with electric field gradients on a coarser k-mesh as a check (12 atoms, 288 k-points): 2.2 min on 4 vCPUs (Intel Xeon).", "r²SCAN single point (12 atoms, 288 k-points): 22 s on 16 vCPUs (AMD EPYC).", "Together these used 25 vCPU-minutes."]}}